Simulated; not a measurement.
{"guest": "Zr", "face": "PtSi(011)", "about": "Zr in place of Pt, from the face inwards. That bears on whether it gathers at the face of a growing film of PtSi, or is buried in it. The face was cut from the crystal with a = 5.66, b = 3.63, c = 5.97 Å, with Si outermost.", "method": "Plane-wave PAW DFT in VASP 6.6.1, with its usual datasets at 450 eV. rev-vdW-DF2 made the structures, from the proposals of the learned potential PET-MAD. RPBE, BEEF-vdW and r²SCAN+rVV10 are single points on those, with all lengths scaled to each one's own lattice. The face is an ideal one, in a small cell with no other defect, and energies are electronic unless they say otherwise. The slab is Pt32Si32, 11.3 Å thick with its lowest 20 atoms held, in a cell of 0.79 nm² by 24.9 Å. Its k-mesh is 3×3 for structures and 4×4 shifted for energies, which are extrapolated from a Gaussian smearing of 0.2 eV, and have a dipole correction. The slab's runs have no spin, and each state was tested for a magnet from one start in rev-vdW-DF2. As the clean slab relaxed, an atom moved by 0.34 Å from the ideal cut. Against rev-vdW-DF2's, lengths are +0.7% in RPBE, +0.5% in BEEF-vdW, -0.5% in r²SCAN+rVV10. The guest is counted from solid Zr, and the atom that it replaces from solid Pt, which needn't be in equilibrium with this compound.", "search": "One Pt atom was replaced in each of 2 of its planes. At each site, PET-MAD relaxed 32 starts up to 1.5 Å off the site, and DFT the lowest one or two that stayed within 2.4 Å of it and left the other atoms on theirs. Any structure in which whole planes of the film had slid was set aside, even if lower, since these values are for the unfaulted film. The guest may be lower between the atoms, on top of the face, or where a neighbour has filled the site, none of which is sought here, and nor is any barrier.", "known_errors": ["Our check against measurements, mostly quoted ones, had only lone atoms in pure metals, with no halogen and only two on a lattice site. It added the interstitials' zero-point energies. For the deepest H's energy against the enthalpy of solution in the bulk, in 14 cases (H), rev-vdW-DF2 was off by a mean 0.11 eV (24% of their mean size), and by 21% in the changes between them, which met our mark. The first figure is 42% in RPBE, 52% in BEEF-vdW and 23% in r²SCAN+rVV10. For the face's state against the deepest, beside the enthalpy of segregation, in 15 cases (C, S, Si and H), rev-vdW-DF2 was off by a mean 0.29 eV (23% of their mean size), and by 56% in the changes between them, which missed our mark. The first figure is 25% in RPBE, 25% in BEEF-vdW and 30% in r²SCAN+rVV10. Those on a lattice site were off by 0.70 eV (50%) and 0.75 eV (79%), against measurements that we had marked beforehand as weak.", "In random samples, the differences between a case's states and tops moved by a mean 0.01 eV (1% of their mean size) and at most 0.10 eV, in 174 cases, with two more k-points each way in rev-vdW-DF2. Lone atoms' formation energies then moved by a mean 0.01 eV (1% of their mean size) and at most 0.14 eV, in 171 cases. The Bader charges' grid wasn't tested.", "Our DFT code, a second code with its own datasets, differed on the energies between states and tops by a mean 0.02 eV (1% of their mean size) and at most 0.14 eV, in 122 cases, and in r²SCAN+rVV10 by a mean 0.02 eV (1% of their mean size) and at most 0.15 eV, in 122 cases. It didn't repeat the formation energies.", "On lattice sites, a larger slab moved those differences in rev-vdW-DF2 by a mean 0.11 eV (13% of their mean size) and at most 0.53 eV, in 18 cases, and the formation energies by a mean 0.09 eV (5% of their mean size) and at most 0.59 eV, in 20 cases.", "Between the atoms, a larger slab moved those differences in rev-vdW-DF2 by a mean 0.08 eV (4% of their mean size) and at most 0.37 eV, in 9 cases, and the formation energies by a mean 0.05 eV (4% of their mean size) and at most 0.20 eV, in 9 cases.", "With three times the starts, on the same potential, 1 of 119 states and 1 of 15 tops were new or over 0.05 eV lower."], "sites": [{"site_under_the_outermost_atoms_Å": 1.0, "the_guest_lies": "in the site", "formation_energy_eV": {"rev-vdW-DF2": 0.4, "RPBE": 0.56, "BEEF-vdW": 0.47, "r²SCAN+rVV10": 0.39, "range": "0.17 eV, 37% of their mean size", "signs": "agree"}, "energy_over_that_at_4.0_Å_eV": {"rev-vdW-DF2": -0.15, "RPBE": -0.08, "BEEF-vdW": -0.08, "r²SCAN+rVV10": -0.29, "range": "0.21 eV, 140% of their mean size", "signs": "agree"}, "in_rev-vdW-DF2": {"move_off_the_site_Å": 0.68, "height_over_the_clean_face's_outermost_atoms_Å": -0.31, "nearest_neighbours_Å": {"Si": [2.6, 2.66, 2.69, 2.78, 2.79], "Pt": [2.84, 2.93, 3.07]}, "bader_charge_e": 1.4, "largest_move_of_a_film_atom_Å": 0.29, "it_and_its_neighbours_Å": "Zr 0.00 0.00 -0.31; Si 1.01 -2.38 -0.04; Si -2.54 -0.72 0.01; Si 2.07 -0.79 -1.83; Si -0.38 -1.19 -2.80; Si -0.04 2.19 -2.04; Pt 2.16 1.60 -1.21; Pt -2.31 1.57 -1.23; Pt -1.34 -2.66 -1.06"}}, {"site_under_the_outermost_atoms_Å": 4.0, "the_guest_lies": "in the site", "formation_energy_eV": {"rev-vdW-DF2": 0.54, "RPBE": 0.64, "BEEF-vdW": 0.55, "r²SCAN+rVV10": 0.68, "range": "0.14 eV, 23% of their mean size", "signs": "agree"}, "in_rev-vdW-DF2": {"move_off_the_site_Å": 0.49, "height_over_the_clean_face's_outermost_atoms_Å": -3.54, "nearest_neighbours_Å": {"Si": [2.59, 2.61, 2.68, 2.74, 2.74, 2.75], "Pt": [2.83, 2.85, 2.9, 3.07]}, "bader_charge_e": 1.4, "largest_move_of_a_film_atom_Å": 0.37, "it_and_its_neighbours_Å": "Zr 0.00 0.00 -3.54; Si 0.16 2.56 -3.17; Si 2.52 -0.52 -3.09; Si 1.15 -1.91 -5.03; Si -2.17 -0.49 -5.14; Si -0.76 -1.82 -1.64; Si 1.08 0.56 -6.01; Pt -1.18 -2.51 -4.13; Pt -0.71 0.56 -0.84; Pt -2.14 1.87 -4.15; Pt 2.36 1.87 -4.15"}}], "run_times": ["rev-vdW-DF2 single points on a crystal at several volumes in VASP, 3 runs (1 to 8 atoms): 289 to 790 s each on 16 vCPUs (AMD EPYC, Intel Xeon).", "RPBE single points on a crystal at several volumes in VASP, 3 runs (1 to 8 atoms): 21 to 208 s each on 16 vCPUs (AMD EPYC, Intel Xeon).", "BEEF-vdW single points on a crystal at several volumes in VASP, 3 runs (1 to 8 atoms): 356 to 862 s each on 16 vCPUs (AMD EPYC, Intel Xeon).", "r²SCAN+rVV10 single points on a crystal at several volumes in VASP, 3 runs (1 to 8 atoms): 132 to 845 s each on 16 vCPUs (AMD EPYC).", "a search with the learned potential PET-MAD, 3 runs (64 atoms): 73 to 77 s each on 16 vCPUs (AMD EPYC).", "rev-vdW-DF2 relaxation of a slab in VASP, with the learned potential PET-MAD choosing the steps, 4 runs (64 atoms): 733 to 1,075 s each on 16 vCPUs (AMD EPYC).", "rev-vdW-DF2 single point on a slab in VASP, with Bader's charges by critic2, 3 runs (64 atoms): 338 to 612 s each on 16 vCPUs (AMD EPYC).", "RPBE, BEEF-vdW and r²SCAN+rVV10 single points on a slab in VASP, 3 runs (64 atoms): 1,931 to 2,890 s each on 16 vCPUs (AMD EPYC, Intel Xeon).", "rev-vdW-DF2 test for spin in VASP, 3 runs (64 atoms): 1,245 to 2,572 s each on 16 vCPUs (AMD EPYC)."]}